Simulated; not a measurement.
{"formula": "BaSr2Sn3O9", "space_group": "C2", "property": "effective masses", "method": {"name": "r²SCAN without spin–orbit coupling or phonons, as the bare bands' conductivity masses, averaged over each edge's carriers at 300 K", "program": "The DFT code and BoltzTraP2 26.3.1", "known_error": "In our tests against HSE06 with spin–orbit coupling, r²SCAN's mean masses were 8% off for the electrons of 12 semiconductors and 13% off for the holes of nine, which were mostly too light."}, "notes": ["A carrier's mass is the harmonic mean over directions.", "The distance to the next band is the least at one k-point, among the states within 0.1 eV of the edge.", "Coordinates of k are in the reciprocal axes of the conventional cell.", "The remaining notes are on the crystal's structure and ground state.", "The gap of an oxide of Zn, Cd, In or tetravalent Sn in r²SCAN is often half the real one."], "structure": {"cell": {"a": 9.973, "b": 5.794, "c": 14.083, "beta": 90.25}, "sites": [["Ba", "4c", 0.1668, 0, 0.3327], ["Sr", "2a", 0, 0.4984, 0], ["Sr", "2b", 0, 0.5067, 0.5], ["Sr", "4c", 0.1668, 0.0087, 0.8353], ["Sn", "4c", 0.0004, 0.5018, 0.7523], ["Sn", "4c", 0.1664, 0.0024, 0.082], ["Sn", "4c", 0.1665, 0.001, 0.584], ["O", "2a", 0, 0.9348, 0], ["O", "2b", 0, 0.0611, 0.5], ["O", "4c", 0.0564, 0.2439, 0.1556], ["O", "4c", 0.0667, 0.7457, 0.6569], ["O", "4c", 0.0993, 0.2464, 0.6781], ["O", "4c", 0.1078, 0.7383, 0.1705], ["O", "4c", 0.1666, 0.4597, 0.3319], ["O", "4c", 0.1661, 0.5688, 0.8359], ["O", "4c", 0.2214, 0.2623, 0.9906], ["O", "4c", 0.229, 0.7417, 0.4938]], "relaxed_in": "r²SCAN", "starting_structure": "a calculated one from the Materials Project"}, "values": {"electron_mass_mₑ": 0.31, "electron_masses_by_direction_mₑ": {"at 5° from [10−1]": 0.28, "across that direction": 0.32}, "electron_density_of_states_mass_mₑ": 0.3, "effective_density_of_conduction_states_at_300_K_per_cm3": 4.2e+18, "conduction_bottom_at": "Γ", "distance_to_the_next_conduction_band_eV": 1.25, "hole_mass_mₑ": 1.9, "hole_masses_by_direction_mₑ": {"at 2° from [10−1]": 1.6, "along b": 1.9, "at 17° from [101]": 2.6}, "hole_density_of_states_mass_mₑ": 4.8, "effective_density_of_valence_states_at_300_K_per_cm3": 2.7e+20, "valence_top_at": "zone-boundary point k = (0.5, 0.5, 0)", "distance_to_the_next_valence_band_eV": 0.01}, "ground_state": {"method": "r²SCAN", "program": "dft", "energy_above_hull_meV_per_atom": 11, "magnetic_order": "none"}, "run_times": {"this_property": ["r²SCAN single point with band energies, 6 runs (30 atoms, 24 k-points): from 49 s (bands at 39 k-points) to 2.0 min (bands at 320 k-points) on 16 vCPUs, summing to 9.9 min.", "r²SCAN single point with band energies (30 atoms, 24 k-points, bands at 1 k-point): 26 s on 4 vCPUs (Intel Xeon).", "BoltzTraP2, band interpolation and Boltzmann transport (30 atoms, 10 bands, 754 irreducible k-points): 23 s on 4 vCPUs (AMD EPYC).", "Together these used 2.7 vCPU-hours."]}}